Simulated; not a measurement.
{"formula": "Sc3In", "space_group": "Pm-3m", "property": "surface energy and work function", "of": {"face": "(1 1 1)", "termination": "Sc3In, with Sc3In at 2.61 Å beneath it as cut"}, "method": {"name": "r²SCAN on a slab", "program": "dft", "known_error": "In our r²SCAN tests on four faces of Fe and Ni, work functions were 0.25 to 1.0 eV too low, and Fe's mean surface energy matched measurement; other magnets' are untested."}, "notes": ["Those differ slightly, which adds to the error of any difference between the runs, and can by itself fail a check.", "The slab was started in the crystal's magnetic order, and no other was tried at the face.", "The surface stress is rough: in our test on one face of a metal, it went from 0.8 to 1.9 N/m with the mesh and the thickness.", "The moments are sizes, for each element's outermost atoms, however deep those lie. Each is within a sphere whose radius is about 0.4 of its atom's shortest bond, so a change in that bond at the face changes the value by that alone.", "The cut breaks 16.9 Sc–In (3.20 Å) and 16.9 Sc–Sc (3.20 Å) bonds per nm², for the two new faces together.", "The slab is bare and stoichiometric. A learned potential (PET-OMat) chose its cut and starting positions, from which r²SCAN relaxed it. A reconstruction may have been missed, and no other thickness was tried.", "The remaining notes are on the crystal's structure and ground state.", "A real form can lie above another if it is made at high pressure or temperature. DFT can also misrank two forms, as r²SCAN puts rutile above anatase, and hcp Co above bcc.", "r²SCAN can give a metal moments that are too large, or that the real one lacks, and can choose the wrong order."], "structure": {"cell": {"a": 4.525}, "sites": [["Sc", "3c", 0, 0.5, 0.5], ["In", "1a", 0, 0, 0]], "relaxed_in": "r²SCAN", "starting_structure": "a calculated one from the Materials Project", "slab": {"atoms": 16, "thickness_A": 10.4, "surface_cell": {"a": 6.4, "b": 6.4, "gamma": 60.0}}}, "values": {"surface_energy_J_per_m2": 1.18, "work_function_eV": 3.82, "tensile_surface_stress_averaged_over_directions_N_per_m": 0.7, "outer_atoms_move_out_from_slab_middle_A": {"Sc": -0.03, "In": -0.05}, "moment_within_spheres_of_topmost_atoms_μB": {"Sc": 0.62}, "their_moment_within_spheres_in_the_crystal_μB": {"Sc": 0.48}}, "ground_state": {"method": "r²SCAN", "program": "dft", "energy_above_hull_meV_per_atom": 17, "magnetic_order": "ferromagnetic"}, "notes_on_the_results": {"notes": ["The remaining notes are on the crystal's structure and ground state.", "The crystal lies 17 meV per atom above another structure of this formula, a measured one (COD 2310365) in space group P6_3/mmc."]}, "run_times": {"this_property": ["The learned potential PET-OMat, first guess at the structure, which DFT may not use (4 atoms): 8 s on 4 vCPUs (AMD EPYC).", "The learned potential PET-OMat, screening and relaxations of candidate slabs, 3 runs (at most 96 atoms): from 13 s (1 face) to 78 s (9 faces) on 16 vCPUs (AMD EPYC), summing to 1.8 min.", "r²SCAN relaxation in a fixed cell (12 atoms, 64 k-points, spin-polarised, cell with vacuum, 4 steps): 78 s on 4 vCPUs (Intel Xeon 6975P-C).", "r²SCAN relaxation in a fixed cell (32 atoms, 24 k-points, spin-polarised, cell with vacuum, 4 steps): 1.9 min on 16 vCPUs (AMD EPYC).", "r²SCAN single point, 4 runs (spin-polarised): from 38 s (4 atoms, 2,160 k-points) to 4.7 min (8 atoms, 1,134 k-points) on 4 vCPUs, summing to 7.0 min.", "r²SCAN single point (32 atoms, 54 k-points, spin-polarised, cell with vacuum): 7 s on one H100 GPU.", "r²SCAN single point (16 atoms, 81 k-points, spin-polarised, cell with vacuum): 26 s on 16 vCPUs (Intel Xeon).", "r²SCAN relaxation in a fixed cell (16 atoms, 48 k-points, spin-polarised, cell with vacuum, 4 steps): 5.5 min on 4 vCPUs (Intel Xeon Platinum 8259CL).", "r²SCAN single point, 2 runs (spin-polarised): 84 s (4 atoms, 2,268 k-points) and 4.7 min (16 atoms, 108 k-points, cell with vacuum) on 4 vCPUs (Intel Xeon).", "r²SCAN relaxation in a fixed cell (16 atoms, 36 k-points, spin-polarised, cell with vacuum, 4 steps): 71 s on 16 vCPUs (AMD EPYC).", "Together these used 2.8 vCPU-hours and 7 s of an H100.", "These runs were for 4 cuts of its faces together."]}}